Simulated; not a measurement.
{"formula": "Ga3AlP4", "space_group": "P-43m", "property": "a dopant's or impurity's charge states, levels and formation energy", "of": {"defect": "W on Ga's site"}, "series": ["Guests on Ga's site in Ga3AlP4 (P-43m)", "W on Ga's site in different crystals"], "results": {"r²SCAN": {"method": {"name": "r²SCAN supercell at one k-point, searched from several starting structures in PBEsol, corrected for its size, and set against HSE06's band edges, with the energies of the states that are stable or nearly so from a larger supercell of 96 atoms", "program": "VASP 6.6.1 for the supercells and the alignment of the band edges, and our DFT code for the host's permittivities, gap in HSE06 and competing phases, with our own scripts for the search, the relaxations and the size correction", "known_error": "As it's run here, against 33 measured levels of 4d and 5d metals on a site (21 in Si or Ge), this method was 0.18 eV off on average, or 14% of the gap (35% at worst), and mostly too high, where guessing mid-gap is 26% off. Any that it didn't find in the gap (5) count as at its edge. That passed our mark. The tests of the method as it's run here weren't blind: the calculation, and our rules for which values count, were refined after results on those cases had been seen, though nothing was fitted to them. Formation energies were checked only for 8 interstitial 3d metals in Si, and were 0.43 eV (16%) from measured ones on average, and mostly too low.", "formation_energies": "They are VASP's, all lowered by 0.08 eV, which is our DFT code's difference from it on single points at a charge of +1, each with its own elements. That is because VASP's PAW files here are lighter."}, "values": {"host_band_gap_in_HSE06_eV": 2.29, "stable_charges": [1, 0, -1], "transition_levels": [{"charges": "+1/0", "above_valence_band_eV": 1.17, "below_conduction_band_eV": 1.12}, {"charges": "0/-1", "above_valence_band_eV": 1.77, "below_conduction_band_eV": 0.51}], "formation_energy_with_fermi_level_at_valence_band_top_eV": {"+2": 1.88, "+1": 1.82, "0": 2.99, "-1": 4.76, "-2": 7.37}, "formation_energy_with_fermi_level_in_mid_gap_eV": 2.96, "growth_for_these_energies": {"favours_the_defect": "most", "chemical_potentials_from_elements_at_0_K_eV": {"W": 0.0, "Ga": -0.21}, "in_equilibrium_with": ["solid WP (structure by analogy)", "solid GaP from the Materials Project"]}, "unpaired_electrons": {"+1": 2, "0": 1, "-1": 0}, "capture_of_a_carrier": {"charge_before": 0, "captures": "hole", "zero_phonon_line_eV": 1.17, "relaxation_energy_eV": 0.08, "mean_phonon_energy_meV": null, "huang_rhys_factor": null, "classical_barrier_to_nonradiative_capture_eV": null, "emission_peak_if_radiative_eV": 1.09, "emission_width_at_300_K_eV": 0.15}}, "bader_charges": {"method": "Bader's partition of r²SCAN's density in our DFT code, on VASP's structures and spins, in units of e. They are usually much smaller than formal charges.", "by_the_cell's_charge": {"+1": {"guest": 1.17, "atom_that_it_replaces": 0.92, "nearest_neighbours": [{"element": "P", "count": 4, "mean_charge": -1.2, "in_the_perfect_crystal": -1.24}]}, "0": {"guest": 1.03, "atom_that_it_replaces": 0.92, "nearest_neighbours": [{"element": "P", "count": 4, "mean_charge": -1.22, "in_the_perfect_crystal": -1.24}]}, "−1": {"guest": 0.89, "atom_that_it_replaces": 0.92, "nearest_neighbours": [{"element": "P", "count": 4, "mean_charge": -1.25, "in_the_perfect_crystal": -1.24}]}}}, "second_code": {"method": "Our DFT code repeated the stable states in r²SCAN as single points on VASP's structures and spins, with its own PAW files and its own energies of the elements. It then searched each for a lower electronic state, with the spin free and the atoms held. The structures, the band edges, any change in a larger supercell and any hydrogen-like estimate are taken from the first calculation, so those aren't checked.", "levels_above_valence_band": {"(+1/0)": {"VASP_eV": 1.17, "dft_eV": 1.18, "difference_as_percent_of_the_gap": 0.6}, "(0/−1)": {"VASP_eV": 1.77, "dft_eV": 1.78, "difference_as_percent_of_the_gap": 0.1}}, "formation_energy_from_the_elements_in_mid_gap": {"VASP_eV": 3.25, "dft_eV": 3.17, "difference_as_percent": -2.4}, "search_by_charge": {"+1": "It found no state more than 0.05 eV lower.", "0": "It found no state more than 0.05 eV lower.", "−1": "It found no state more than 0.05 eV lower."}}, "g0w0": {"method": "Our DFT code ran G₀W₀ from r²SCAN, without spin–orbit coupling, on the host's own cell, with a k-mesh of 3×3×3, and on the defect's closed shells, with the supercell's 48 sites and one k-point. A closed shell's quasiparticle gives the level with the atoms held, and our own code corrects that for the cell's size, taking its charge as a point. VASP's energy of the relaxation that follows is added where an electron leaves, and subtracted where one arrives. A level that takes several electrons at once is the mean of its steps. These levels weren't converged in the cell's size or checked against measurements, and a d or f level can depend strongly on the functional from which G₀W₀ starts.", "host's_gap_eV": 2.5, "levels": {"(0/−1)": {"r²SCAN's_level_as_percent_of_HSE06's_gap": 78, "G₀W₀'s_level_above_its_valence_band_eV": 1.98, "as_percent_of_its_gap": 79, "steps": [{"from_charge": -1, "to_charge": 0, "G₀W₀'s_level_with_the_atoms_held_eV": 1.94, "r²SCAN's_relaxation_energy_eV": 0.07, "change_in_a_larger_supercell_eV": -0.03}]}}}}, "HSE06": {"method": {"name": "HSE06 supercell at one k-point, with the atoms relaxed from where r²SCAN left them after a search in PBEsol, and corrected for its size, with r²SCAN's changes of energy in a larger supercell of 96 atoms", "program": "Our DFT code, after the semilocal runs in VASP 6.6.1, with our own scripts for the search, the relaxations and the size correction", "known_error": "As it's run here, against 33 measured levels of 4d and 5d metals on a site (21 in Si or Ge), this method was 0.12 eV off on average, or 10% of the gap (32% at worst), and mostly too high, where guessing mid-gap is 26% off. Any that it didn't find in the gap (6) count as at its edge. That passed our mark. The tests of the method as it's run here weren't blind: the calculation, and our rules for which values count, were refined after results on those cases had been seen, though nothing was fitted to them."}, "values": {"host_band_gap_eV": 2.29, "stable_charges": [1, 0, -1], "transition_levels": [{"charges": "+1/0", "above_valence_band_eV": 1.17, "below_conduction_band_eV": 1.12}, {"charges": "0/-1", "above_valence_band_eV": 1.83, "below_conduction_band_eV": 0.46}], "capture_of_a_carrier": {"charge_before": 0, "captures": "hole", "zero_phonon_line_eV": 1.17, "relaxation_energy_eV": 0.1, "mean_phonon_energy_meV": null, "huang_rhys_factor": null, "classical_barrier_to_nonradiative_capture_eV": null, "emission_peak_if_radiative_eV": 1.07, "emission_width_at_300_K_eV": 0.17}}}, "DD-RSH-CAM": {"method": {"name": "DD-RSH-CAM supercell at one k-point, with the atoms relaxed from where r²SCAN left them after a search in PBEsol, and corrected for its size, with r²SCAN's changes of energy in a larger supercell of 96 atoms", "program": "Our DFT code, after the semilocal runs in VASP 6.6.1, with our own scripts for the search, the relaxations and the size correction", "known_error": "As it's run here, against 31 measured levels of 4d and 5d metals on a site (21 in Si or Ge), this method was 0.17 eV off on average, or 13% of the gap (32% at worst), and mostly too high, where guessing mid-gap is 25% off. Any that it didn't find in the gap (6) count as at its edge. That passed our mark. It gave no value for 2 more. The tests of the method as it's run here weren't blind: the calculation, and our rules for which values count, were refined after results on those cases had been seen, though nothing was fitted to them."}, "values": {"host_band_gap_eV": 2.37, "stable_charges": [1, 0, -1], "transition_levels": [{"charges": "+1/0", "above_valence_band_eV": 1.29, "below_conduction_band_eV": 1.09}, {"charges": "0/-1", "above_valence_band_eV": 1.9, "below_conduction_band_eV": 0.48}], "capture_of_a_carrier": {"charge_before": 0, "captures": "hole", "zero_phonon_line_eV": 1.29, "relaxation_energy_eV": 0.11, "mean_phonon_energy_meV": null, "huang_rhys_factor": null, "classical_barrier_to_nonradiative_capture_eV": null, "emission_peak_if_radiative_eV": 1.18, "emission_width_at_300_K_eV": 0.18}}}}, "formation_energy_from_the_elements_in_mid_gap": {"about": "The guest comes from its element at 0 K, and any atom that it replaces returns to its own, so no compound limits their chemical potentials. The Fermi level is in the middle of HSE06's gap, and each method has its own lowest charge there. The elements have r²SCAN's structures and magnetic orders in each method, but for weak moments and moves worth under 0.05 eV, and any change that r²SCAN found in a larger supercell is added in each. Unless it's noted otherwise, the r²SCAN and rev-vdW-DF2 values are VASP's, shifted by our DFT code's difference from it on single points in r²SCAN. The HSE06 value comes from the same code and supercells as its levels, with no dispersion forces. The rev-vdW-DF2 value comes from single points in VASP on r²SCAN's structures and spins, at each charge within 0.5 eV of the lowest in r²SCAN. HSE06's and rev-vdW-DF2's formation energies haven't been checked against measurements. The charge in mid-gap is +1 in r²SCAN, +1 in HSE06, 0 in rev-vdW-DF2. HSE06's value rests on elemental W, and a hybrid is poorly suited to a metal with partly filled d bands.", "r²SCAN": {"program": "VASP, shifted towards our DFT code", "charge": 1, "energy_eV": 3.17}, "HSE06": {"program": "our DFT code", "charge": 1, "energy_eV": 3.36, "by_charge_with_fermi_level_at_valence_band_top_eV": {"+1": 2.21, "0": 3.38, "−1": 5.21}}, "rev-vdW-DF2": {"program": "VASP, shifted towards our DFT code", "charge": 0, "energy_eV": 3.24}, "agreement": {"on_the_sign": "they agree", "spread_eV": 0.19, "spread_as_percent_of_the_mean_size": 6}}, "explaining_quantities": {"about": "These are for the first supercell, and the charges that came out stable, except those whose energy is only an estimate. Each functional relaxes from the last one's structure, and stops once it's predicted to gain under 8 meV more (16 in r²SCAN, after its first step), so distances may be a few hundredths of an Å off its own minimum, or still the last one's. One k-point can split bonds that should be equal, by as much as 6% for a soft centre in a narrow gap, and so a splitting of that size doesn't show a real distortion. A guest's move off its site may be false too. Orbitals are Kohn–Sham ones at the supercell's one k-point, which misses the band edges, and count from that functional's own valence-band top with no correction for the cell's charge, so they aren't transition levels. The nearest atoms needn't all be bonded.", "host_band_edges_on_r²SCAN's_structure_with_the_mean_potentials_aligned": {"r²SCAN": {"valence_band_top_eV": 0.0, "conduction_band_bottom_eV": 1.89}, "HSE06": {"valence_band_top_eV": -0.26, "conduction_band_bottom_eV": 2.03}}, "host_static_permittivity_in_r²SCAN_principal_values": [10.9, 10.9, 10.9], "r²SCAN": {"moments_and_shares": "within VASP's atomic spheres", "nearest_atoms_of_the_replaced_atom_Å": {"P": [2.36, 2.36, 2.36, 2.36]}, "by_charge": {"+1": {"nearest_atoms_Å": {"P": [2.38, 2.38, 2.38, 2.38]}, "guest_off_its_site_Å": 0.01, "largest_move_of_a_host_atom_Å": 0.05, "the_cell's_moment_μB": 2, "moment_on_the_guest_μB": 1.49, "highest_filled_orbital": {"eV": -0.09, "percent_on_the_guest": 63}, "lowest_empty_orbital": {"eV": 1.16, "percent_on_the_guest": 70}}, "0": {"nearest_atoms_Å": {"P": [2.36, 2.36, 2.37, 2.37]}, "guest_off_its_site_Å": 0.01, "largest_move_of_a_host_atom_Å": 0.03, "the_cell's_moment_μB": 1, "moment_on_the_guest_μB": 0.76, "highest_filled_orbital": {"eV": 1.01, "percent_on_the_guest": 70}, "lowest_empty_orbital": {"eV": 1.51, "percent_on_the_guest": 74}}, "-1": {"nearest_atoms_Å": {"P": [2.35, 2.35, 2.35, 2.36]}, "guest_off_its_site_Å": 0.01, "largest_move_of_a_host_atom_Å": 0.02, "the_cell's_moment_μB": 0, "highest_filled_orbital": {"eV": 1.34, "percent_on_the_guest": 76}, "lowest_empty_orbital": {"eV": 2.06, "percent_on_the_guest": 41}}}}, "HSE06": {"moments_and_shares": "Hirshfeld's and Voronoi's, in our DFT code", "nearest_atoms_of_the_replaced_atom_Å": {"P": [2.36, 2.36, 2.36, 2.36]}, "by_charge": {"+1": {"nearest_atoms_Å": {"P": [2.36, 2.36, 2.37, 2.37]}, "guest_off_its_site_Å": 0.01, "largest_move_of_a_host_atom_Å": 0.04, "the_cell's_moment_μB": 2, "moment_on_the_guest_μB": 1.42, "highest_filled_orbital": {"eV": -0.17, "percent_on_the_guest": 37}, "lowest_empty_orbital": {"eV": 1.69, "percent_on_the_guest": 45}}, "0": {"nearest_atoms_Å": {"P": [2.35, 2.35, 2.36, 2.36]}, "guest_off_its_site_Å": 0.01, "largest_move_of_a_host_atom_Å": 0.02, "the_cell's_moment_μB": 1, "moment_on_the_guest_μB": 0.72, "highest_filled_orbital": {"eV": 0.93, "percent_on_the_guest": 48}, "lowest_empty_orbital": {"eV": 2.08, "percent_on_the_guest": 42}}, "-1": {"nearest_atoms_Å": {"P": [2.33, 2.34, 2.34, 2.34]}, "guest_off_its_site_Å": 0.01, "largest_move_of_a_host_atom_Å": 0.03, "the_cell's_moment_μB": 0, "highest_filled_orbital": {"eV": 1.31, "percent_on_the_guest": 49}, "lowest_empty_orbital": {"eV": 2.5, "percent_on_the_guest": 16}}}}, "DD-RSH-CAM": {"moments_and_shares": "Hirshfeld's and Voronoi's, in our DFT code", "nearest_atoms_of_the_replaced_atom_Å": {"P": [2.37, 2.37, 2.37, 2.37]}, "by_charge": {"+1": {"nearest_atoms_Å": {"P": [2.35, 2.36, 2.36, 2.36]}, "guest_off_its_site_Å": 0.01, "largest_move_of_a_host_atom_Å": 0.04, "the_cell's_moment_μB": 2, "moment_on_the_guest_μB": 1.45, "highest_filled_orbital": {"eV": -0.24, "percent_on_the_guest": 32}, "lowest_empty_orbital": {"eV": 1.88, "percent_on_the_guest": 43}}, "0": {"nearest_atoms_Å": {"P": [2.34, 2.34, 2.35, 2.35]}, "guest_off_its_site_Å": 0.01, "largest_move_of_a_host_atom_Å": 0.03, "the_cell's_moment_μB": 1, "moment_on_the_guest_μB": 0.74, "highest_filled_orbital": {"eV": 0.95, "percent_on_the_guest": 47}, "lowest_empty_orbital": {"eV": 2.22, "percent_on_the_guest": 41}}, "-1": {"nearest_atoms_Å": {"P": [2.33, 2.33, 2.33, 2.33]}, "guest_off_its_site_Å": 0.01, "largest_move_of_a_host_atom_Å": 0.04, "the_cell's_moment_μB": 0, "highest_filled_orbital": {"eV": 1.27, "percent_on_the_guest": 49}, "lowest_empty_orbital": {"eV": 2.63, "percent_on_the_guest": 14}}}}}, "structure": {"host": {"relaxed_in": "r²SCAN", "relaxed_by": "our DFT code", "cell": {"a": 5.459}, "sites": [["Ga", "3c", 0, 0.5, 0.5], ["Al", "1a", 0, 0, 0], ["P", "4e", 0.25, 0.25, 0.25]], "starting_structure": "an ordered model of a disordered alloy, made by putting other elements into a structure from the Materials Project or the Crystallography Open Database and relaxing it with the learned potential PET-OMat"}, "defect_in_r²SCAN": {"supercell_vectors_Å": [[-5.459, -5.459, 5.459], [-5.459, 5.459, 5.459], [-5.459, 0.0, -10.919]], "the_16_nearest_atoms_from_the_guest_by_charge_Å": {"+1": [["P", 1.38, 1.37, 1.37], ["P", -1.38, 1.37, -1.37], ["P", 1.37, -1.38, -1.37], ["P", -1.37, -1.38, 1.37], ["Al", 0.04, -2.75, 2.74], ["Al", -0.03, -2.75, -2.74], ["Al", -0.02, 2.74, 2.75], ["Al", 0.02, 2.74, -2.75], ["Ga", -2.75, -2.76, -0.03], ["Ga", -2.75, 0.02, 2.75], ["Ga", 2.75, -2.76, 0.03], ["Ga", -2.76, 2.75, 0.02], ["Ga", 2.76, -0.03, 2.75], ["Ga", -2.75, -0.03, -2.76], ["Ga", 2.77, 2.75, -0.03], ["Ga", 2.76, 0.02, -2.76]], "0": [["P", 1.37, 1.36, 1.36], ["P", -1.37, 1.36, -1.36], ["P", 1.36, -1.37, -1.37], ["P", -1.37, -1.37, 1.36], ["Al", -0.01, 2.73, 2.73], ["Al", 0.02, -2.74, 2.73], ["Al", 0.01, 2.73, -2.73], ["Ga", 2.74, -0.01, 2.73], ["Al", -0.02, -2.74, -2.74], ["Ga", 2.74, -2.75, 0.0], ["Ga", -2.75, -0.01, -2.74], ["Ga", -2.75, 0.0, 2.74], ["Ga", 2.74, 0.01, -2.75], ["Ga", -2.75, 2.74, 0.0], ["Ga", 2.75, 2.74, -0.01], ["Ga", -2.75, -2.75, 0.0]], "-1": [["P", -1.35, 1.36, -1.35], ["P", 1.36, 1.35, 1.35], ["P", 1.37, -1.35, -1.36], ["P", -1.36, -1.36, 1.36], ["Al", 0.01, -2.73, -2.72], ["Al", 0.0, -2.73, 2.73], ["Al", 0.0, 2.74, -2.72], ["Ga", -2.73, 2.73, 0.0], ["Ga", -2.73, 0.01, -2.73], ["Al", 0.01, 2.74, 2.72], ["Ga", -2.73, -2.74, 0.02], ["Ga", -2.73, 0.0, 2.73], ["Ga", 2.74, 0.01, 2.73], ["Ga", 2.74, 2.73, 0.0], ["Ga", 2.75, -2.73, -0.02], ["Ga", 2.75, 0.0, -2.74]]}}}, "notes": {"on all the methods": ["Charges from +3 to −3 were calculated, in a supercell of 48 atoms whose images lie 9.5 Å apart. There, at one mean-value k-point, away from Γ, VASP relaxed 58 defect structures with PBEsol, and then, with r²SCAN, the best at each charge that the defect held. A relaxation stops, often at its first step in the second functional, once it is predicted to gain under 4 meV more in the first or 8 meV in the second (16 after its first step), and that gain is counted. One that runs out of steps may have up to 50 meV left. The size correction (after Kumagai and Oba) uses a static permittivity of 10.9. Of the structures in PBEsol, 28 began from random distortions, at charges of +2, +1, 0, −1 and −2. Where PBEsol left other forms near the best there, the lowest few were relaxed in r²SCAN too. That stage found no clearly lower state that is counted.", "Only the nearest neighbours are listed, so longer bonds may be left out.", "Every value leaves out spin–orbit coupling, which in r²SCAN narrows the host's gap by 0.02 eV (1%). It is strong in the 5d shell of W, so any level or spin that involves that shell is less sure.", "The host was relaxed with its symmetry kept. On a coarser k-mesh that both codes took, VASP's gap with the supercell's PAW files differs from our DFT code's in HSE06 by +0.000 eV (+0.0%), and in DD-RSH-CAM by +0.007 eV (+0.3%).", "DD-RSH-CAM's share of exact exchange comes from the electronic permittivity in r²SCAN, and wasn't made self-consistent. Fitted to the screening in the random-phase approximation on r²SCAN's bands, its inverse range is 1.25 Å⁻¹.", "The search can still miss a lower structure. In 91 settled defects of a random sample, twelve further random starting structures at each charge that they held lowered the least energy at some Fermi level by over 0.1 eV in 11, in r²SCAN's first supercell. The median of those falls was 0.4 eV (17% of the gap), and the largest 1.9 eV. Counting unstable charges too, 27 of 424 states fell by over 0.1 eV. This record's values include no such further random structures.", "To scale any error here, 0.1 eV is 4.4% of this crystal's gap in HSE06. The tests and other runs of ours that the methods' notes cite mostly used earlier builds of the programs."], "on r²SCAN": ["Aligned by the mean electrostatic potential, HSE06's valence-band top lies 0.26 eV below r²SCAN's, and its conduction-band bottom 0.14 eV above r²SCAN's, whose gap is 1.89 eV with the supercell's settings. Unless it is said below, a deep level stays put while those edges move, so its depth changes by that edge's shift.", "With r²SCAN, VASP also relaxed the states that are stable or nearly so in a larger supercell, of 96 atoms whose images lie 13.4 Å apart, and corrected them likewise. That changed their energies by −0.16 eV at +2, −0.10 eV at +1, −0.11 eV at 0 and −0.13 eV at −1. The results include those changes, while the structures and the relaxation that follows a capture are the first cell's. Any other charge takes the change of the nearest one that was repeated. Counting from the valence-band top, the first cell alone gave (+1/0) at 1.18 eV; (0/−1) at 1.80 eV.", "At a charge of +1, with two unpaired electrons and 80% of the atoms' spin on one W, it has 4 P at 2.38 Å, where Ga had 4 P at 2.36 Å. At a charge of 0, with one unpaired electron and 83% of the atoms' spin on one W, it has 4 P at 2.36 Å, where Ga had 4 P at 2.36 Å. At a charge of −1, it has 4 P at 2.35 Å, where Ga had 4 P at 2.36 Å.", "These energies put the crystal 3 meV per atom above its competing phases of other formulas, which is within the functional's error, so it is taken as level with them, which narrows the chemical potentials' range or fixes them.", "At a charge of 0 the defect can capture a hole from the valence-band top, which frees 1.17 eV. The atoms then move, by 0.8 amu^½ Å in mass-weighted distance, and give 0.08 eV to phonons, so the emission peaks at 1.09 eV. Of that relaxation, 0.04 eV is the correction for the cell's size, mostly for the ions' polarisation beyond it. The motion and its forces are only those within the cell. They relax too little within the cell for the phonons' energy to be told from noise, but by a classical estimate the band is 0.15 eV wide at half its height at 300 K. As it came, that energy is 34 meV, for a Huang–Rhys factor of 2.3, which is only for information. The two states' parabolas cross 3.9 eV up, which is the classical barrier to capture without light. Any error in HSE06's gap passes into these energies. This isn't the light of a transition within W's own d or f shells, which wasn't calculated. With so little relaxation the barrier can't be told from noise either. In our tests of an earlier version of this method in GaN, emission peaks were 0.15 to 0.9 eV too low, or 4 to 26% of its gap.", "Where W has a partly filled d or f shell, its levels are less sure, since r²SCAN misplaces such a shell.", "With the Fermi level at the valence-band top, the formation energy is 10.57 eV at a charge of −3. By these runs that charge is never stable, and in a larger cell the defect may not keep it.", "The chemical potentials rest on energies at 0 K in r²SCAN, by our DFT code, of the elements, the host and any competing phases, each relaxed within its symmetry and searched for lower magnetic states in small cells. Those phases were picked from lists of known and predicted crystals by earlier calculations and learned potentials' estimates, so one may have been missed. Unmeasured cells that seem to be only the host with a little of the guest weren't counted.", "The formation energy depends only on the difference between the two chemical potentials, and other pairs may give the same."], "on HSE06": ["Our DFT code then relaxed the perfect cell and ten of the defect's structures in HSE06, on the same lattice. The perfect cell's atoms hardly moved. The valence-band top and the gap of 2.29 eV are HSE06's by our DFT code for the crystal's own cell, whose atoms were relaxed likewise, but on a k-mesh and with its symmetry kept. That hardly changed the gap.", "At each structure's end our DFT code searched for a lower electronic state, with the net spin free. The atoms were held in that search, so it can miss a state that is lower only once they have moved. For the states that count it found none more than 0.03 eV lower.", "With r²SCAN, VASP also relaxed the states that are stable or nearly so in a larger supercell, of 96 atoms whose images lie 13.4 Å apart, and corrected them likewise. That changed their energies by −0.16 eV at +2, −0.10 eV at +1, −0.11 eV at 0 and −0.13 eV at −1. HSE06 wasn't run in that cell, and its energies at those charges are given the same changes. Any other charge takes the change of the nearest one that was repeated.", "As the Fermi level rises through the gap, the defect's charge goes from +1 to 0, then −1. (+1/0) lies 1.17 eV above the valence-band top and 1.12 eV below the conduction-band bottom. (0/−1) lies 1.83 eV above the valence-band top and 0.46 eV below the conduction-band bottom.", "Counting from the valence-band top, the study from r²SCAN's energies, in the same gap, has (+1/0) at 1.17 eV; (0/−1) at 1.77 eV.", "At a charge of +1, with two unpaired electrons and 71% of the atoms' spin on one W, it has 4 P at 2.36 Å, where Ga had 4 P at 2.36 Å. At a charge of 0, with one unpaired electron and 72% of the atoms' spin on one W, it has 4 P at 2.35 Å, where Ga had 4 P at 2.36 Å. At a charge of −1, it has 4 P at 2.34 Å, where Ga had 4 P at 2.36 Å.", "The defect's own relaxation in HSE06 gained 0.01 eV at +3, 0.01 eV at +2, 0.00 eV at +1, 0.00 eV at 0, 0.01 eV at −1, 0.01 eV at −2 and 0.01 eV at −3.", "At a charge of 0 the defect can capture a hole from the valence-band top, which frees 1.17 eV. The atoms then move, by 0.9 amu^½ Å in mass-weighted distance, and give 0.10 eV to phonons, so the emission peaks at 1.07 eV. Of that relaxation, 0.04 eV is the correction for the cell's size, mostly for the ions' polarisation beyond it. The motion and its forces are only those within the cell. They relax too little within the cell for the phonons' energy to be told from noise, but by a classical estimate the band is 0.17 eV wide at half its height at 300 K. As it came, that energy is 33 meV, for a Huang–Rhys factor of 3.1, which is only for information. The two states' parabolas cross 2.8 eV up, which is the classical barrier to capture without light. Any error in HSE06's gap passes into these energies. This isn't the light of a transition within W's own d or f shells, which wasn't calculated. With so little relaxation the barrier can't be told from noise either. This hybrid's light, as it's calculated here, wasn't checked against measurement.", "Where W has a partly filled d or f shell, its levels are less sure, since its starting structures and spins come from semilocal functionals, and a hybrid too can misplace such a shell."], "on DD-RSH-CAM": ["Our DFT code then relaxed the perfect cell and ten of the defect's structures in DD-RSH-CAM, on the same lattice. The perfect cell's atoms moved by up to 0.01 Å, which gained 0.01 eV, and the defect's structures were given the same moves beforehand. The valence-band top and the gap of 2.38 eV are DD-RSH-CAM's by our DFT code for the crystal's own cell, whose atoms were relaxed likewise, but on a k-mesh and with its symmetry kept. That widened the gap by 0.01 eV. DD-RSH-CAM's share of exact exchange falls from 100% at short range to 11% at long range, which is the inverse of the crystal's electronic permittivity, and is half way between at 0.4 Å.", "At each structure's end our DFT code searched for a lower electronic state, with the net spin free. The atoms were held in that search, so it can miss a state that is lower only once they have moved. For the states that count it found none more than 0.03 eV lower.", "With r²SCAN, VASP also relaxed the states that are stable or nearly so in a larger supercell, of 96 atoms whose images lie 13.4 Å apart, and corrected them likewise. That changed their energies by −0.16 eV at +2, −0.10 eV at +1, −0.11 eV at 0 and −0.13 eV at −1. DD-RSH-CAM wasn't run in that cell, and its energies at those charges are given the same changes. Any other charge takes the change of the nearest one that was repeated.", "As the Fermi level rises through the gap, the defect's charge goes from +1 to 0, then −1. (+1/0) lies 1.29 eV above the valence-band top and 1.09 eV below the conduction-band bottom. (0/−1) lies 1.90 eV above the valence-band top and 0.48 eV below the conduction-band bottom.", "Counting from the valence-band top, the study from r²SCAN's energies, in HSE06's gap of 2.3 eV, has (+1/0) at 1.17 eV; (0/−1) at 1.77 eV. That puts (+1/0) 1.12 eV and (0/−1) 0.51 eV below HSE06's conduction-band bottom.", "At a charge of +1, with two unpaired electrons and 73% of the atoms' spin on one W, it has 4 P at 2.36 Å, where Ga had 4 P at 2.37 Å. At a charge of 0, with one unpaired electron and 74% of the atoms' spin on one W, it has 4 P at 2.35 Å, where Ga had 4 P at 2.37 Å. At a charge of −1, it has 4 P at 2.33 Å, where Ga had 4 P at 2.37 Å.", "The defect's own relaxation in DD-RSH-CAM gained 0.02 eV at +3, 0.02 eV at +2, 0.01 eV at +1, 0.01 eV at 0, 0.01 eV at −1, 0.01 eV at −2 and 0.02 eV at −3.", "At a charge of 0 the defect can capture a hole from the valence-band top, which frees 1.29 eV. The atoms then move, by 0.9 amu^½ Å in mass-weighted distance, and give 0.11 eV to phonons, so the emission peaks at 1.18 eV. Of that relaxation, 0.04 eV is the correction for the cell's size, mostly for the ions' polarisation beyond it. The motion and its forces are only those within the cell. They relax too little within the cell for the phonons' energy to be told from noise, but by a classical estimate the band is 0.18 eV wide at half its height at 300 K. As it came, that energy is 33 meV, for a Huang–Rhys factor of 3.3, which is only for information. The two states' parabolas cross 3.2 eV up, which is the classical barrier to capture without light. Any error in DD-RSH-CAM's gap passes into these energies. This isn't the light of a transition within W's own d or f shells, which wasn't calculated. With so little relaxation the barrier can't be told from noise either. This hybrid's light, as it's calculated here, wasn't checked against measurement.", "Where W has a partly filled d or f shell, its levels are less sure, since its starting structures and spins come from semilocal functionals, and a hybrid too can misplace such a shell."]}, "run_times": ["HSE06 single point, with a search for lower states, in our DFT code, 2 runs (48 atoms): 89 to 218 s each on 8 vCPUs (Intel Xeon).", "HSE06 relaxation, with a search for lower states, in our DFT code, 11 runs (48 atoms): 38 to 2,047 s each on 8 vCPUs (AMD EPYC, Intel Xeon).", "HSE06 band edges of the host in our DFT code, 2 runs (8 atoms): 6 to 7 s each on 16 vCPUs (AMD EPYC, Intel Xeon).", "HSE06 relaxation of the host's own cell in our DFT code (8 atoms): 9 s on 8 vCPUs (AMD EPYC).", "DD-RSH-CAM single point, with a search for lower states, in our DFT code, 2 runs (48 atoms): 143 to 272 s each on 8 vCPUs (AMD EPYC, Intel Xeon).", "DD-RSH-CAM relaxation, with a search for lower states, in our DFT code, 11 runs (48 atoms): 157 to 2,049 s each on 8 vCPUs (AMD EPYC, Intel Xeon).", "DD-RSH-CAM band edges of the host in our DFT code, 2 runs (8 atoms): 9 s each on 16 vCPUs (AMD EPYC).", "DD-RSH-CAM relaxation of the host's own cell in our DFT code (8 atoms): 35 s on 8 vCPUs (Intel Xeon).", "HSE06 single point of a reference in our DFT code, 2 runs (1 to 4 atoms): 14 to 31 s each on 8 vCPUs (AMD EPYC).", "r²SCAN single point, with a search for lower states, in our DFT code, 4 runs (48 atoms): 30 to 109 s each on 8 vCPUs (AMD EPYC, Intel Xeon).", "r²SCAN single point of a reference in our DFT code, 2 runs (1 to 4 atoms): 6 to 7 s each on 8 vCPUs (AMD EPYC).", "G₀W₀ of the host in our DFT code (8 atoms): 8 s on 16 vCPUs (AMD EPYC).", "G₀W₀ of a doped supercell in our DFT code (48 atoms): 55 s on 16 vCPUs (Intel Xeon)."]}